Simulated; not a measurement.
{"formula": "Sr2Fe2P2N", "space_group": "C2/m", "property": "band gap and magnetic moments under pressure", "method": {"name": "r²SCAN, from cells of slightly less and more volume with the shape and atoms relaxed, at 0 K", "program": "dft", "known_error": "In our tests of r²SCAN on nine mostly stiff crystals without moments, the gap's dE/d ln V was on average 1.0 eV from the measured one and its dE/dP 7 meV per GPa, though a soft crystal's error per GPa can be many times that, and those tests say nothing of a magnet's slopes."}, "notes": ["The remaining notes are on the crystal's structure and ground state.", "r²SCAN's large moments can open a gap in a chalcogenide or pnictide of Fe, Co or Ni that is really a metal, as FeSe is, though a real gap may also be over twice as wide.", "r²SCAN can choose the wrong magnetic order, or give one to a crystal that really has none."], "caution": "The crystal's structure or ground state is in some doubt; see the notes after the results.", "values": {"gap_slope_with_pressure_meV_per_GPa": -37.9, "gap_slope_with_log_volume_eV": 2.59, "least_direct_gap_slope_with_log_volume_eV": 2.52, "log_moment_slope_with_log_volume": 0.61, "hydrostatic_bulk_modulus_GPa": 68.4}, "structure": {"cell": {"a": 11.197, "b": 3.865, "c": 7.058, "beta": 122.39}, "sites": [["Sr", "4i", 0.4461, 0, 0.698], ["Fe", "4i", 0.1843, 0, 0.069], ["P", "4i", 0.191, 0, 0.7409], ["N", "2a", 0, 0, 0]], "relaxed_in": "r²SCAN", "starting_structure": "a calculated one from the Alexandria database"}, "ground_state": {"method": "r²SCAN", "program": "dft", "energy_above_hull_meV_per_atom": 0, "band_gap_eV": 0.46, "magnetic_order": "antiferromagnetic"}, "notes_on_the_results": {"notes": ["With 2% less and more volume (steps of 0.02 in ln V), and the shape and atoms relaxed, in the same magnetic order, the pressure changes by +1.43 and −1.30 GPa, which is a bulk modulus of 68.4 GPa. Each 1% of volume changes a by 0.27%, b by 0.29% and c by 0.39%, and the angles too.", "The r²SCAN gap changes by −53 meV when squeezed and by +51 meV when stretched, so dE/d ln V is 2.59 eV and dE/dP is −37.9 meV per GPa.", "The least direct gap changes by −53 meV when squeezed and by +48 meV when stretched, so its dE/d ln V is 2.52 eV and its dE/dP is −36.9 meV per GPa.", "The integral of the spin density's size, which is 0.95 μB per atom, changes by −1.27% when squeezed and by +1.17% when stretched, so d ln m/d ln V is 0.61.", "The remaining notes are on the crystal's structure and ground state.", "In its magnetic order, a distortion shifts atoms by up to 0.02 Å, which is averaged out in the structure that is given."]}, "run_times": {"this_property": ["r²SCAN relaxation in a fixed cell, 7 runs (28 atoms, 72 k-points, spin-polarised): from 34 s (2 steps) to 69 s (5 steps) on 16 vCPUs (AMD EPYC), summing to 6.5 min.", "r²SCAN single point with band energies, 3 runs (28 atoms, 72 k-points, bands at 44 k-points, spin-polarised): 38 to 54 s each on 16 vCPUs (AMD EPYC), summing to 2.2 min.", "Together these used 2.3 vCPU-hours."]}}